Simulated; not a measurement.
{"formula": "Ag6S2F", "space_group": "C2/m", "property": "Bader charges", "method": {"name": "r²SCAN, with Bader's analysis of the density", "program": "our DFT code", "known_error": "In our tests on over 100 crystals, our DFT code's and VASP's mean charges of an element differed by 0.01 e in the median, and by about 0.3 e at most, in perchlorates, where our DFT code's match a calculation with all the electrons."}, "notes": ["Sites are numbered by element in the order of the structure's list, and are given only where an element's atoms differ by 0.05 e or more.", "A Bader charge is not an oxidation state: in a salt it's usually smaller, and in an alloy it also counts how the atoms share the space.", "Our own script averages the atoms' charges, and gives any maximum of the density on a bond between two like atoms of a non-metal or metalloid to those atoms.", "Electrons between the atoms, as in an electride, count as an atom's unless the density has a maximum there."], "values": {"mean_charges_e": {"Ag": 0.38, "S": -0.75, "F": -0.77}, "charges_of_unlike_sites_e": {"Ag1": 0.36, "Ag2": 0.52, "Ag3": 0.26}, "mean_basin_volumes_Å3": {"Ag": 17.1, "S": 19.6, "F": 11.8}}, "structure": {"cell": {"a": 10.199, "b": 3.78, "c": 8.002, "beta": 94.37}, "sites": [["Ag", "4i", 0.0465, 0, 0.3154], ["Ag", "4i", 0.3531, 0, 0.0688], ["Ag", "4i", 0.3642, 0, 0.4303], ["S", "4i", 0.2733, 0, 0.749], ["F", "2a", 0, 0, 0]], "relaxed_in": "r²SCAN", "starting_structure": "a calculated one from the Alexandria database"}, "ground_state": {"method": "r²SCAN", "program": "our DFT code", "energy_above_hull_meV_per_atom": 64, "magnetic_order": "none"}, "run_times": {"this_property": ["Our DFT code, r²SCAN single point with Bader charges (9 atoms, 588 k-points): 27 s on 16 vCPUs (Intel Xeon)."]}}